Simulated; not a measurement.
{"property": "migration barrier of a dopant or an impurity", "host": "Si2N2O", "host_structure": "orthorhombic", "guest": "Ta", "defect": "interstitial Ta", "charge": 2, "unpaired_electrons": 3, "choice_of_charge": "A rough first look in r²SCAN tried the charges +5, +4, +3 and +2. This one was taken as the lowest of those over part of the gap. It needn't be the stable one at a given Fermi level.", "definition": "The highest point of the lowest path that was found on which the guest can travel without end in at least one direction, counted from the defect's lowest form (a form is a relaxed local minimum), at a fixed charge and spin. As for diffusion in equilibrium, the path needn't pass through that form, though a guest that starts there has to get out of it first. The guest may take a host atom's site while that atom stays beside it (within 3.3 Å for the lowest form, unless the path has a lower one, and about 4.7 Å on the way, or 0.3 Å more in the larger cell). It leaves out the energy to form the defect, and any trapping at others.", "method": "Plane-wave PAW DFT in our DFT code, on the host's r²SCAN lattice, with the supercell fixed and all atoms free. Forms were relaxed from many starts and joined by climbing-image elastic bands, in r²SCAN at 420 eV, in 80 sites with one mean-value k-point. The search then went on from its low forms and hops in 240 sites with the Γ point. In all it took 279 relaxations and 217 bands in r²SCAN. r²SCAN's barrier is from single points on the deciding structures, at 520 eV with one mean-value k-point. HSE06's adds to each of those the change from r²SCAN to HSE06 in the 80-site cell, where both relaxed the forms and the bands. HSE06 had no search of its own. The number of unpaired electrons was held, and a path on which it changes could be lower. A charged cell has a uniform background, and no correction, which would nearly cancel in a barrier. There is no zero-point, thermal, spin–orbit or added dispersion term.", "known_errors": "Against measured barriers of interstitials, r²SCAN missed 13 in covalent semiconductors, mostly silicon, by 0.11 eV on average (at worst 0.75 too low); 5 of H, Li and He in TiO₂, SnO₂ and In₂O₃ by 0.42 eV on average (at worst 1.15 too low); and 10 loosely measured ones, most in nitrides, by 0.43 eV on average (at worst 1.15 too low). HSE06 did about as well. None was of a halogen or in HfO₂, ZrO₂ or Al₂O₃, and a measured barrier can include trapping or be along a harder direction. The search can miss a lower form or path. A second one, with other random starts and twice the effort, moved 3 of 97 barriers by over 0.1 eV. VASP, on the same structures, came within 0.02 eV of 18 r²SCAN barriers of closed-shell defects in hosts with a gap, on average, and 0.11 at worst.", "migration_barrier_eV": {"r2SCAN": 1.04, "HSE06": 1.0}, "r2SCAN_barrier_is_for_travel": "along [0 0 1]", "directions": {"about": "These are r²SCAN's as relaxed, and those by extent count from form A. Directions and planes are in the conventional cell, and stand for their equivalents, which together may span more dimensions than one path does. All but the lowest had a lighter search, and so are upper bounds.", "r2SCAN_barriers_by_extent_of_travel_eV": {"along [0 0 1]": 1.04, "within the (1 0 0) plane": 3.92}}, "path": {"about": "Structures and energies here are r²SCAN's as relaxed, before the final single points, and energies count from form A. A letter stands for all of a form's copies by symmetry, and a hop may be taken either way. Up to five of the lowest forms are listed, with those on the path. Other atoms than those named may lie well off their sites.", "forms": {"A": {"r2SCAN_energy_eV": 0.0, "is": "Ta between the sites. Nearest to the guest are 2 O at 2.19 to 2.23 Å and 4 N at 2.38 to 2.55 Å."}, "B": {"r2SCAN_energy_eV": 0.58, "is": "Ta between the sites. Nearest to the guest are 4 O at 2.24 to 2.51 Å and 2 N at 2.27 Å."}, "C": {"r2SCAN_energy_eV": 0.6, "is": "Ta between the sites. Nearest to the guest are 1 O at 2.11 Å, 2 N at 2.36 Å, 1 O at 2.52 Å and 2 N at 2.60 Å."}, "D": {"r2SCAN_energy_eV": 1.83, "is": "Ta between the sites. Nearest to the guest are 1 O at 1.94 Å, 1 O at 2.21 Å and 1 N at 2.23 Å."}, "E": {"r2SCAN_energy_eV": 2.21, "is": "Ta between the sites. Nearest to the guest are 2 N at 2.07 to 2.21 Å, 3 O at 2.29 to 2.40 Å and 1 N at 2.44 Å."}}, "hops": [{"hop": 1, "between": ["C", "A"], "largest_moves": "Ta by 1.9 Å", "r2SCAN_energies_along_it_eV": [0.6, 0.62, 0.81, 0.93, 1.04, 0.76, 0.47, 0.13, 0.0], "is_the_highest": true, "its_moments_or_occupations_change_on_the_way": true}, {"hop": 2, "between": ["A", "C"], "largest_moves": "Ta by 1.2 Å", "r2SCAN_energies_along_it_eV": [0.0, 0.16, 0.47, 0.63, 0.6]}], "a_sequence_of_hops_that_repeats": [1, 2], "at_the_highest_saddle": "Nearest to the guest are 2 O at 2.08 to 2.18 Å and 2 N at 2.34 to 2.42 Å."}, "other_spins_with_energies_over_this_lowest_form": [{"unpaired_electrons": 1, "lowest_form_eV": {"r2SCAN": 0.04, "HSE06": 0.04}, "top_of_its_path_eV": {"r2SCAN": 1.34, "HSE06": 1.36}}], "r2SCAN_as_relaxed_by_sites_in_the_supercell_eV": {"80": 1.03, "240": 1.04, "80, for the larger cell's form and saddle": 1.03}, "structures": {"about": "The cells are the host's r²SCAN ones. The atoms are those within 4.5 Å of the guest, in Å from it, as r²SCAN relaxed them. The saddle needn't lie beside the lowest form.", "space_group": "Cmc2_1 (36)", "conventional_cell_ang": [[8.884, 0.0, 0.0], [0.0, 5.501, 0.0], [0.0, 0.0, 4.856]], "supercell_ang": [[8.884, 11.003, 0.0], [8.884, -11.003, 0.0], [8.884, 0.0, -14.568]], "lowest_form": ["Ta 0.00 0.00 0.00", "O -0.01 2.06 0.72", "O 0.00 -1.27 -1.83", "N 1.82 -1.54 0.04", "N -1.83 -1.53 0.04", "N 2.29 1.09 -0.01", "N -2.30 1.10 -0.01", "Si 1.64 -1.51 -1.72", "Si -1.65 -1.51 -1.72", "Si 2.87 -0.35 0.82", "Si -2.88 -0.35 0.82", "Si 1.62 2.47 0.84", "Si -1.63 2.47 0.84", "O 0.00 -1.11 2.97", "N 2.49 -0.22 -2.43", "N -2.49 -0.22 -2.43", "O 0.00 -3.47 0.53", "N 2.50 -0.20 2.47", "Si 2.82 1.30 -1.67", "N -2.51 -0.20 2.47", "Si -2.83 1.30 -1.67", "Si 1.56 -3.14 0.80", "Si -1.57 -3.13 0.80", "Si 1.57 -1.45 3.24", "Si -1.58 -1.45 3.24", "N 1.91 2.54 -2.41", "N -1.92 2.54 -2.41", "N 2.00 2.56 2.48", "N -2.01 2.56 2.48", "N 1.94 -2.95 2.45", "N -1.95 -2.94 2.45", "N 1.99 -3.00 -2.43", "N -1.99 -2.99 -2.43", "N 1.95 3.91 0.03", "N -1.95 3.91 0.03", "O 4.42 -0.64 0.50", "O -4.42 -0.64 0.50"], "highest_saddle": ["Ta 0.00 0.00 0.00", "O -0.06 1.53 1.41", "O -0.10 -1.88 -1.10", "N 2.19 0.40 0.73", "N -2.28 0.37 0.72", "Si 1.55 -2.23 -0.89", "Si 1.59 1.80 1.61", "Si -1.71 1.78 1.60", "Si -1.73 -2.25 -0.91", "N 2.34 -0.89 -1.65", "Si 2.81 0.61 -0.92", "N 1.90 -2.34 0.78", "Si -2.93 0.58 -0.92", "N 1.90 1.86 -1.66", "N -1.99 1.83 -1.65", "N -2.56 -0.94 -1.65", "N -2.04 -2.36 0.77", "Si 2.78 -1.08 1.56", "Si -2.91 -1.09 1.56", "O -0.06 1.34 -3.54", "O -0.07 3.65 -1.07", "Si 1.52 3.38 -0.89", "N 1.93 3.23 0.78", "Si -1.65 3.36 -0.89", "N -2.07 3.21 0.78", "Si 1.51 1.71 -3.34", "Si -1.63 1.69 -3.34", "N 2.41 -0.90 3.22", "O -0.07 -1.83 3.71", "N -2.55 -0.91 3.21", "N 1.94 1.86 3.24", "N -2.06 1.85 3.24", "O -0.07 -4.13 1.29", "Si 1.51 -3.85 1.56", "Si 2.78 -1.06 -3.34", "N 1.88 -3.70 -1.66", "Si -1.64 -3.85 1.56"]}, "warnings_in_any_run_including_those_set_aside": {"cutoff_below_recommended": "The cutoff of 420 eV is below the recommended 500 eV.", "changed_orbitals": "An atom's p, d or f electrons moved to other orbitals or atoms between two SCF runs.", "changed_spin": "The magnetic moment of an atom or the cell changed by 0.2 Bohr magnetons between two SCF runs.", "lost_moment": "At image 7 and image 8 and image 9 and the last end point: An atom or the cell lost its initial magnetic moment.", "neb_electronic_states": "The barrier may be based on energies from two different electronic states.", "band_order_not_read": "Two electronic states cross at the path's highest point.", "neb_end_point": "The first end point is at least 0.556 eV higher than another geometry on the same side of the energy maximum, so the barrier from this end point is underestimated.", "barrier_in_doubt": "The barrier may be inaccurate."}, "run_times": ["a first look at one charge, with several r²SCAN relaxations side by side, in our DFT code (81 atoms): 450 s on 16 vCPUs (AMD EPYC).", "a stretch of the search, which is many r²SCAN relaxations and elastic bands, in our DFT code, 9 runs (81 to 241 atoms): 2,142 to 7,081 s each on 16 vCPUs (AMD EPYC).", "a stretch of the search, which is many r²SCAN relaxations and elastic bands, in our DFT code (81 atoms): 6,141 s on 32 vCPUs (AMD EPYC).", "r²SCAN single point, in our DFT code, 6 runs (81 atoms): 14 to 22 s each on 16 vCPUs (AMD EPYC).", "r²SCAN single point, at the higher cutoff and on the finer mesh, in our DFT code, 6 runs (241 atoms): 90 to 155 s each on 16 vCPUs (AMD EPYC).", "relaxations in r²SCAN and then in HSE06, in our DFT code, 2 runs (81 atoms): 118 to 188 s each on 16 vCPUs (AMD EPYC).", "elastic bands in r²SCAN and then in HSE06, with their ends' relaxations, in our DFT code, 4 runs (81 atoms): 1,006 to 1,887 s each on 16 vCPUs (AMD EPYC).", "HSE06 single point, in our DFT code, 2 runs (81 atoms): 105 to 106 s each on 16 vCPUs (AMD EPYC)."]}